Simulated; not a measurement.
{"material": "amorphous B₇₄H₁₈N₈ at 2.446 g/cm³", "nominal_atomic_percent": {"B": 74.0, "H": 18.0, "N": 8.0}, "how_its_cells_were_made": "Learned potentials (NEPs) cooled 6 melts of about 113 atoms (starting temperature 2300 to 3400 K) at 5.1 to 21 K/ps, at the stated density. Of several coolings of each, the amorphous one of lowest energy was annealed by the learned potential PET-MAD. The amorphous ones were 6 from NEP89. VASP, in r²SCAN+rVV10 without spin, then relaxed each glass's atoms at 0 K. Springs hindered gas molecules from forming while it was hot. The density is an input. So fast a quench leaves far more dangling bonds than a real film has, and the composition may really crystallise or unmix.", "cell": "Number 4 of 6. One cell's values scatter about the glass's.", "atoms_in_the_cell": {"B": 83, "H": 20, "N": 9}, "structure": {"method": "A learned potential's quench, last relaxed in r²SCAN+rVV10 by our DFT code.", "cubic_cell_side_angstrom": 8.914, "positions_angstrom": {"B": [[5.14, 4.49, 6.93], [6.87, 8.51, 7.28], [0.27, 5.99, 8.36], [2.8, 5.97, 0.74], [3.0, 5.37, 7.95], [5.38, 7.2, 0.49], [2.4, 7.85, 6.38], [0.78, 8.48, 3.06], [5.77, 1.12, 7.92], [7.81, 6.66, 2.84], [2.03, 2.44, 0.81], [5.02, 1.44, 3.42], [0.75, 6.71, 6.88], [0.39, 7.69, 8.43], [1.06, 8.71, 7.16], [7.69, 0.69, 4.89], [7.8, 5.24, 0.03], [2.47, 8.76, 3.24], [6.79, 2.39, 7.11], [5.07, 6.85, 6.27], [4.78, 1.64, 6.4], [6.28, 5.72, 0.67], [1.56, 0.18, 5.51], [7.41, 3.5, 8.5], [6.35, 8.66, 0.03], [7.63, 2.4, 0.95], [3.38, 2.45, 8.73], [1.24, 6.78, 0.8], [1.59, 5.08, 0.06], [0.57, 6.95, 2.35], [0.3, 0.79, 3.99], [8.11, 8.24, 2.07], [8.21, 0.11, 6.45], [1.66, 8.7, 0.02], [6.14, 2.57, 0.09], [6.74, 4.09, 7.02], [1.32, 5.15, 7.27], [3.2, 2.2, 7.09], [4.1, 3.33, 6.2], [3.78, 3.9, 7.82], [7.58, 5.26, 1.79], [6.27, 0.41, 2.47], [0.59, 2.67, 6.15], [4.61, 0.67, 5.05], [0.09, 6.88, 4.01], [7.42, 0.68, 1.14], [8.03, 8.37, 0.29], [6.17, 0.21, 4.25], [5.22, 8.07, 1.9], [6.24, 6.17, 2.42], [0.04, 8.36, 4.89], [4.65, 3.35, 0.49], [3.62, 3.75, 1.72], [5.84, 4.41, 8.59], [3.03, 5.99, 3.29], [4.06, 0.96, 7.89], [1.52, 1.78, 4.94], [4.87, 7.86, 4.75], [8.53, 3.84, 0.91], [3.71, 7.55, 3.41], [2.95, 5.36, 4.88], [6.72, 7.06, 8.45], [7.6, 3.54, 2.36], [7.96, 1.77, 6.17], [1.39, 5.74, 3.58], [5.76, 3.15, 5.97], [0.16, 1.34, 7.38], [8.74, 1.26, 0.14], [3.18, 8.5, 4.85], [8.67, 2.21, 4.61], [2.82, 7.74, 0.71], [3.54, 8.5, 1.97], [3.26, 8.38, 8.03], [4.42, 6.26, 4.27], [3.02, 1.16, 4.3], [3.93, 6.88, 8.73], [6.56, 7.82, 3.04], [4.8, 1.63, 0.41], [4.72, 0.83, 1.81], [1.74, 1.56, 6.64], [3.65, 6.94, 7.08], [3.36, 1.31, 2.66], [2.39, 6.11, 6.32]], "H": [[2.02, 2.94, 2.95], [1.09, 4.7, 3.06], [5.05, 5.47, 6.13], [6.42, 3.48, 2.34], [2.47, 3.29, 4.95], [4.41, 5.54, 1.77], [7.4, 3.74, 4.4], [3.82, 3.55, 4.16], [6.07, 3.29, 4.85], [0.66, 5.85, 4.63], [1.08, 0.83, 1.74], [5.28, 2.59, 3.47], [7.2, 6.73, 6.35], [8.68, 4.47, 6.3], [8.89, 4.14, 3.91], [6.32, 5.39, 4.32], [7.34, 4.89, 6.37], [0.87, 3.37, 8.45], [5.35, 4.47, 3.41], [8.8, 6.58, 6.1]], "N": [[5.57, 5.44, 3.63], [6.44, 7.1, 6.91], [1.22, 1.09, 0.76], [1.09, 3.69, 0.5], [2.69, 2.67, 2.22], [3.46, 5.22, 2.0], [3.32, 3.89, 4.98], [0.66, 4.07, 6.51], [8.17, 3.42, 3.81]]}}, "density": {"method": "It's an input.", "g_per_cm3": 2.45}, "pressure": {"method": "The static pressure at that density, in r²SCAN+rVV10 by our DFT code.", "known_error": "It was within 1.5 GPa of VASP's in 19 films. It depends on the quench, and isn't a prediction of a deposited film's stress.", "caution": "Some of these results are doubtful; see the notes after them.", "gpa": 13.5, "notes_on_the_results": {"caution": ["At this density the quenched network is strongly compressed, so the values below aren't those of a film that is free of stress."]}}, "thermal_conductivity": {"method": "Calculated by the harmonic theory of Allen and Feldman, in r²SCAN+rVV10 without spin, by our plane-wave PAW DFT code. That relaxed the cell's atoms again at its volume, to 0.003 eV/Å, and found its force constants by perturbation theory, at 500 eV and the k-point (¼, ¼, ¼). They were interpolated to 4×4×4 wavevectors. The long-ranged forces of the Born charges are left out in this cell, where the filled and empty levels at that k-point, which may be a defect's, lie within 0.5 eV, and the levels there are smeared by 0.05 eV. A mode's diffusivity sums its couplings to the others by the heat flux, and we gave that sum's delta function a Gaussian's standard deviation of 2.2 meV, which is four spacings of the lower half of the modes. The modes have Bose–Einstein statistics, and the structure is frozen at every temperature. Anharmonicity, the long free paths of sound waves, any electrons' heat and a film's interfaces are left out.", "known_error": "It failed its check, and can read far too low. For 17 films of silicon nitride, silicon and carbon at room temperature, it gave a median 0.7 of the measured value, and 0.4 to 1.0 for eight in ten. It told them apart no better than one constant does. Hydrogenated silicon came out at a third of the measured value, and a bulk diamond-like carbon at under a tenth. Three carbon films read 0.8 to 1.5 at room temperature, and 0.4 to 0.9 at 100 K.", "cautions": ["Some of these results are doubtful; see the notes after them."], "at_300_k_w_per_m_k": 1.57, "along_x_y_and_z_at_300_k_w_per_m_k": [1.68, 1.58, 1.45], "by_temperature_w_per_m_k": {"100 K": 0.45, "150 K": 0.8, "200 K": 1.11, "250 K": 1.37, "300 K": 1.57, "400 K": 1.85, "500 K": 2.02, "600 K": 2.12}, "notes_on_the_results": {"cautions": ["In this cell, halving or doubling the Gaussian changes the value at 300 K by 11%.", "In this cell, halving or doubling the Gaussian changes the value at 100 K by 31%."]}}, "run_times": ["r²SCAN+rVV10 relaxation, perturbation theory and Allen–Feldman sums in our DFT code (112 atoms): 287 s on 16 vCPUs (AMD EPYC)."]}